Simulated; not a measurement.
{"material": "amorphous Sn₅₆Mg₂₃Zn₁₆W₅ oxide", "nominal_atomic_percent": {"Mg": 8.65, "O": 62.41, "Sn": 21.05, "W": 1.88, "Zn": 6.02}, "how_its_cells_were_made": "The learned potential PET-MAD-S 1.6 cooled 6 melts of about 100 atoms (starting temperature 3200 to 4100 K) at 70 to 89 K/ps, with its pressure corrected to DFT's, to 45% of their starting temperature, and then to 300 K in a few ps. VASP, in r²SCAN+rVV10 without spin, then relaxed each glass's atoms and volume at 0 K. Springs kept the hot anions from pairing. So fast a quench leaves more disorder than a real glass has, and the composition may really crystallise or unmix.", "cell": "Number 1 of 6. One cell's values scatter about the glass's.", "atoms_in_the_cell": {"Mg": 9, "O": 63, "Sn": 21, "W": 2, "Zn": 6}, "structure": {"method": "A learned potential's quench, last relaxed in r²SCAN+rVV10 by our DFT code.", "cubic_cell_side_angstrom": 10.813, "positions_angstrom": {"Mg": [[1.25, 3.63, 5.0], [0.34, 8.83, 4.76], [5.5, 3.13, 0.61], [3.08, 5.37, 8.36], [1.14, 9.53, 8.47], [4.18, 2.49, 6.15], [8.74, 8.53, 3.31], [8.42, 0.17, 5.67], [5.93, 7.03, 3.92]], "O": [[6.73, 8.6, 4.83], [9.05, 6.92, 7.78], [6.76, 0.58, 4.77], [8.94, 2.09, 5.0], [0.71, 2.53, 6.55], [1.19, 0.53, 9.3], [5.66, 2.42, 2.52], [9.65, 10.12, 4.38], [4.74, 5.68, 3.26], [4.0, 10.08, 9.47], [3.86, 0.64, 5.36], [9.06, 1.04, 7.44], [9.09, 0.62, 10.19], [7.7, 6.76, 2.98], [3.11, 2.94, 4.5], [5.29, 7.82, 2.07], [3.39, 6.04, 10.25], [0.89, 5.74, 0.9], [7.12, 5.78, 5.62], [8.41, 7.05, 0.39], [5.43, 7.67, 10.33], [1.19, 8.78, 6.6], [7.91, 8.96, 9.71], [4.49, 10.26, 3.18], [5.8, 3.4, 5.0], [4.04, 8.11, 4.88], [1.52, 4.82, 3.51], [0.58, 8.46, 10.33], [2.01, 3.88, 9.34], [6.13, 7.22, 7.58], [8.1, 9.58, 1.72], [3.21, 1.71, 7.66], [4.32, 1.78, 10.36], [2.99, 1.33, 1.82], [0.14, 6.09, 9.22], [0.92, 1.84, 3.93], [1.73, 5.64, 6.72], [8.44, 1.51, 2.47], [0.66, 2.8, 0.61], [5.94, 10.41, 0.71], [1.48, 7.22, 4.33], [7.89, 9.64, 6.99], [10.25, 3.08, 8.81], [10.72, 0.1, 1.62], [7.12, 2.33, 0.03], [4.35, 4.63, 7.06], [10.04, 4.64, 5.72], [9.29, 7.46, 5.08], [9.99, 9.44, 8.51], [5.1, 9.98, 7.17], [3.83, 4.08, 1.39], [6.22, 5.05, 0.77], [7.98, 3.88, 7.72], [9.97, 5.48, 2.76], [6.77, 0.29, 9.0], [1.82, 9.85, 3.71], [2.77, 9.36, 1.1], [9.07, 4.37, 0.09], [3.26, 7.5, 7.99], [7.87, 4.15, 3.24], [2.67, 6.96, 2.03], [5.79, 2.29, 7.39], [10.71, 7.96, 2.6]], "Sn": [[9.58, 7.65, 9.6], [3.99, 0.04, 0.6], [8.09, 5.35, 1.5], [6.23, 4.29, 6.84], [1.47, 2.22, 8.35], [4.44, 3.79, 3.35], [4.93, 8.43, 8.54], [6.81, 8.45, 0.67], [2.73, 0.85, 3.76], [3.34, 8.63, 2.96], [0.18, 4.39, 10.31], [5.29, 10.05, 5.12], [4.86, 0.9, 8.48], [10.16, 0.9, 3.32], [9.56, 2.94, 6.8], [7.68, 0.61, 0.85], [7.16, 2.34, 3.88], [2.52, 7.39, 6.1], [4.49, 6.12, 1.1], [8.78, 5.58, 4.41], [7.7, 7.69, 6.47]], "W": [[8.44, 10.5, 8.59], [0.9, 6.27, 2.7]], "Zn": [[10.69, 6.03, 7.16], [0.75, 9.24, 1.35], [2.56, 2.89, 0.62], [8.26, 3.14, 9.58], [1.86, 7.08, 10.47], [0.11, 1.05, 0.0]]}}, "density": {"method": "The volume that VASP's r²SCAN+rVV10 gave after the learned potential's quench.", "known_error": "It was 4% from the measured density (root mean square) in 45 oxide glasses and dense films.", "g_per_cm3": 5.88}, "thermal_conductivity": {"method": "Calculated by the harmonic theory of Allen and Feldman, in r²SCAN+rVV10 without spin, by our plane-wave PAW DFT code. That relaxed the cell's atoms again at its volume, to 0.003 eV/Å, and found its force constants by perturbation theory, at 500 eV and Γ. They were interpolated to 4×4×4 wavevectors, with the long-ranged forces of the Born charges. A mode's diffusivity sums its couplings to the others by the heat flux, and we gave that sum's delta function a Gaussian's standard deviation of 1.1 meV, which is four spacings of the lower half of the modes. The modes have Bose–Einstein statistics, and the structure is frozen at every temperature. Anharmonicity, the long free paths of sound waves, any electrons' heat and a film's interfaces are left out.", "known_error": "It usually reads low, and it failed its check on films. For about 55 bulk oxide glasses at room temperature, it gave a median 0.8 of the measured value, and 0.65 to 1.1 for eight in ten. About a quarter of those were measured as diffusivities, which we multiplied by our own heat capacities. For 19 oxide and nitride films the median was 0.8 too, but that range was 0.5 to 1.6, and it predicted the changes between one laboratory's films no better than assuming none. In–Zn and In–Ga–Zn oxides read 0.45 to 0.75, and no oxide of Hf or Zr could be checked. Other temperatures are nearly unchecked, and the cold values can be much lower still, as Si₃N₄'s was at 100 K.", "at_300_k_w_per_m_k": 0.796, "along_x_y_and_z_at_300_k_w_per_m_k": [0.8, 0.773, 0.815], "by_temperature_w_per_m_k": {"100 K": 0.417, "150 K": 0.566, "200 K": 0.671, "250 K": 0.744, "300 K": 0.796, "400 K": 0.86, "500 K": 0.895, "600 K": 0.916}}, "dielectric_response": {"method": "Perturbation theory in r²SCAN+rVV10 by our DFT code, on a shifted 2×2×2 mesh, with the ions' part from the harmonic modes at Γ. One soft mode can dominate that part in a cell.", "known_error": "These weren't themselves checked against measurements. In 356 oxide cells both constants were a median 2% above those of a method in VASP, whose static constant erred by about 25% against measured oxides. That one was 1.6 to 1.8 times too high for five of nine films with much La or Zr, and only 0.4 to 0.6 of the four highest measured constants, those of Nb₂O₅, SrTa₂O₆, LaLuO₃ and a bismuth borate.", "electronic_dielectric_constant": 4.01, "static_dielectric_constant": 15.3, "mean_born_charges_e": {"Mg": 2.17, "O": -2.07, "Sn": 4.03, "W": 6.59, "Zn": 2.15}}, "run_times": ["r²SCAN+rVV10 relaxation, perturbation theory with a field and Allen–Feldman sums in our DFT code (101 atoms): 616 s on 16 vCPUs (AMD EPYC)."]}